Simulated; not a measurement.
{"material": "Pd₂Ga", "family": "compounds of solder joints and wire bonds", "design": {"compound": "Pd2Ga", "pad": "Pd", "solder": "Ga"}, "formula": "Pd2Ga", "started_from": "a measured structure of the plain compound (Kovnir et al., Zeitschrift für Kristallographie - New Crystal Structures 223, 7, 2008; Crystallography Open Database 8102983)", "space_group_of_that_start": "Pnma", "method": "r²SCAN, at 0 K, with the cell and atoms relaxed and without spin–orbit coupling", "check_against_measurements": {"summary": "For plain compounds the change of volume passed its check against diffraction, where differences between two missed by 1.6 percentage points (root mean square, 106 crystals), or 2.1 for those of Fe and Co (19). Differences in the heat missed calorimetry's by 11 kJ for each mole of atoms on 44 crystals, and by 9 on 8 of Fe and Co. Young's modulus was compared with measurements on 15, one of them calculated in another structure, while Fe₃Al, tried later, gave no value. The energy above rivals is unchecked.", "properties": {"change of volume": {"bar": "met", "least_change_taken_as_resolved": "2.2 percentage points"}, "heat of reaction": {"bar": "missed, with an error in a change of 11 kJ for each mole of atoms, against a bar of 8 and 27 for predicting no change", "least_change_taken_as_resolved": "11.1 kJ/mol of atoms"}, "Young's modulus": {"bar": "missed, with an error in a ratio of a factor of 1.33, against a bar of 1.22 and 1.58 for predicting no change", "least_change_taken_as_resolved": "34%"}}}, "warnings": "The compound is in the lowest of the ordered structures that were tried, which isn't always the one that is known, and it may form only when hot or under pressure. Most measured compounds of Cu, Ni, Fe and Co give out more heat than is calculated, so a positive heat needn't mean that one doesn't form. The rivals are the elements and a list of binary compounds, calculated in the same way, with no solid solutions or ternary compounds. Phonons aren't tested.", "volume_change_on_forming_from_the_solid_elements_percent": -10.68, "heat_of_formation_kJ_per_mole_of_atoms": -63.14, "energy_above_its_rivals_kJ_per_mole_of_atoms": -3.35, "rivals_lowest_mixture_by_shares_of_the_atoms": {"Pd5Ga3": 0.444, "Pd7Ga3": 0.556}, "largest_move_of_an_atom_on_relaxing_angstrom": 0.03, "largest_strain_of_the_cells_shape_percent": 0.7, "passes_the_test_of_stability": true, "test_of_stability": "On relaxing, no atom moves by over 0.6 Å and the cell's shape strains by at most 12%. The crystal also lies at most 5 kJ for each mole of atoms above its rivals, or, if the compound without additives already lies above its own rivals, at most 5 kJ more than that.", "volume_cubic_angstrom_per_atom": 14.6, "density_g_per_cm3": 10.713, "structure_before_relaxing": {"cell_angstrom": [[5.483, 0.0, 0.0], [0.0, 4.056, 0.0], [0.0, 0.0, 7.786]], "symbols": ["Pd", "Pd", "Pd", "Pd", "Pd", "Pd", "Pd", "Pd", "Ga", "Ga", "Ga", "Ga"], "fractional_positions": [[0.0429, 0.25, 0.2106], [0.9571, 0.75, 0.7894], [0.4571, 0.75, 0.7106], [0.5429, 0.25, 0.2894], [0.1651, 0.25, 0.5666], [0.8349, 0.75, 0.4334], [0.3349, 0.75, 0.0666], [0.6651, 0.25, 0.9334], [0.2016, 0.25, 0.8932], [0.7984, 0.75, 0.1068], [0.2984, 0.75, 0.3932], [0.7016, 0.25, 0.6068]]}, "structure_after_relaxing": {"cell_angstrom": [[5.5413, -0.0, 0.0], [0.0, 4.0527, 0.0], [0.0, 0.0, 7.8012]], "symbols": ["Pd", "Pd", "Pd", "Pd", "Pd", "Pd", "Pd", "Pd", "Ga", "Ga", "Ga", "Ga"], "fractional_positions": [[0.04094, 0.25, 0.2065], [0.95906, 0.75, 0.7935], [0.45906, 0.75, 0.7065], [0.54094, 0.25, 0.2935], [0.1633, 0.25, 0.56619], [0.8367, 0.75, 0.43381], [0.3367, 0.75, 0.06619], [0.6633, 0.25, 0.93381], [0.20658, 0.25, 0.89156], [0.79342, 0.75, 0.10844], [0.29342, 0.75, 0.39156], [0.70658, 0.25, 0.60844]]}, "hill_moduli_GPa": {"young": 134.7, "bulk": 165.3, "shear": 49.4}, "elastic_constants_in_the_relaxed_structures_axes_GPa": [[195.2, 144.2, 115.2, 0.0, -0.0, -0.0], [144.2, 239.5, 151.4, 0.0, -0.0, -0.0], [115.2, 151.4, 254.4, 0.0, -0.0, -0.0], [0.0, 0.0, 0.0, 55.7, 0.0, 0.0], [-0.0, -0.0, -0.0, 0.0, 37.7, 0.0], [-0.0, -0.0, -0.0, 0.0, 0.0, 69.9]], "elasticity": "Voigt order xx, yy, zz, yz, xz, xy, with engineering shears, from stresses under strains of about 1% with the atoms relaxed. The moduli are Hill's means for random grains.", "run_times": ["r²SCAN relaxation of the cell, 2 runs (12 atoms): 34 to 56 s each on 16 vCPUs (AMD EPYC).", "r²SCAN relaxation in a strained cell, 9 runs (12 atoms): 58 to 157 s each on 16 vCPUs (AMD EPYC, Intel Xeon).", "r²SCAN bands in the DFT code (12 atoms): 34 s on 16 vCPUs (AMD EPYC)."]}